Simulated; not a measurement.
{"formula": "HfZrP", "space_group": "Pnma", "property": "relaxed structure and formation energy", "method": {"name": "r²SCAN", "program": "dft", "known_error": "On compounds other than oxides and halides in our tests, it missed measured formation enthalpies by 0.06 eV per atom and volumes by 1.6% on average. Its competing phases and elements may have used any of our builds. Put on one zero, their energies agreed within 0.13 meV per atom in nine of ten, but about one magnetic run in fifty ended in another state."}, "notes": ["A learned potential took the relaxation's first steps, and DFT finished it. No distortion of lower symmetry was looked for, except any that an order of spins or orbitals brings, so the crystal may be unstable against one.", "The values with spin–orbit coupling rest on a further run, with no atom moved. All the others leave it out.", "The hull is built from a list of measured and predicted phases of these elements, in the same method. Most of those were relaxed by a learned potential and then loosely by DFT, which in a few left the potential's cell as it was.", "In our tests the cohesive energies of 22 transition metals missed by 0.4 eV per atom on average, and a compound carries its elements' errors in proportion.", "The states at the Fermi level are averaged over about 0.1 eV.", "The formation energy is relative to hcp Hf, ω-Zr (lower in r²SCAN than its usual form) and black P (measured enthalpies usually start from red P or else from white P, which lies higher).", "Our list of phases has no other structure of this formula, so none was compared."], "values": {"formation_energy_eV_per_atom": -1.141, "energy_above_hull_meV_per_atom": 12, "cohesive_energy_eV_per_atom": 6.29, "band_gap_eV": 0.0, "states_at_fermi_level_per_eV_per_atom": 0.59, "unenhanced_sommerfeld_coefficient_mJ_per_K2_per_mol_of_atoms": 1.39, "density_g_per_cm3": 9.03, "volume_Å3_per_atom": 18.43, "magnetic_order": "none", "formation_energy_with_spin_orbit_eV_per_atom": -1.143, "band_gap_with_spin_orbit_eV": 0.0, "states_at_fermi_level_with_spin_orbit_per_eV_per_atom": 0.6, "dimensions_of_bonding": 3, "is_polar": false, "nearest_neighbours_Å": {"Hf–P": 2.62, "Zr–P": 2.74}, "neighbours": {"Hf": "4 P (2 at 2.62, 1 at 2.69 and 1 at 2.75 Å), 4 Hf (2 at 2.97 and 2 at 3.56 Å) and 6 Zr at 3.13 to 3.53 Å", "Zr": "5 P (2 at 2.74, 2 at 2.78 and 1 at 3.40 Å), 6 Hf at 3.13 to 3.53 Å and 6 Zr (2 at 3.54, 2 at 3.56 and 2 at 3.78 Å)", "P": "4 Hf (2 at 2.62, 1 at 2.69 and 1 at 2.75 Å) and 5 Zr (2 at 2.74, 2 at 2.78 and 1 at 3.40 Å)"}, "lowest_mixture_of_other_formulas": [{"formula": "Zr3P2", "space_group": "Pnma", "share_of_atoms": 0.556, "formation_energy_eV_per_atom": -1.387, "structure_is_by_analogy": true}, {"formula": "Hf3P", "space_group": "P4_2/n", "share_of_atoms": 0.444, "formation_energy_eV_per_atom": -0.86, "structure_is_from": "the Materials Project"}], "energy_above_that_mixture_meV_per_atom": 12}, "structure": {"cell": {"a": 7.082, "b": 3.563, "c": 8.765}, "sites": [["Hf", "4c", 0.1497, 0.25, 0.0613], ["Zr", "4c", 0.0143, 0.25, 0.674], ["P", "4c", 0.2775, 0.25, 0.3498]], "relaxed_in": "r²SCAN", "before_relaxation": {"source": "a calculated one from the Alexandria database", "space_group": "Pnma", "cell": {"a": 7.086, "b": 3.565, "c": 8.832}, "sites": [["Hf", "4c", 0.1515, 0.25, 0.0606], ["Zr", "4c", 0.0125, 0.25, 0.6752], ["P", "4c", 0.2802, 0.25, 0.348]]}}, "notes_on_the_results": {"notes": ["Through its 4 P, Hf shares edges with 2 Hf and 6 Zr, and corners with 8 Hf (Hf–P–Hf 86 to 137°) and 8 Zr. Through its 5 P, Zr shares edges with 6 Hf and 6 Zr, and corners with 8 Hf and 8 Zr (Zr–P–Zr 139 to 141°).", "No lower state came from starting with parallel or opposed spins."]}, "run_times": {"relaxation_and_ground_state": ["The learned potential PET-MAD, first guess at the structure, which DFT may not use (12 atoms): 12 s on 4 vCPUs (AMD EPYC).", "r²SCAN single point, 10 runs (12 atoms): from 14 s (168 k-points, light settings) to 41 s (168 k-points, spin-polarised, light settings) on 4 vCPUs (AMD EPYC), summing to 4.1 min.", "r²SCAN single point, 3 runs (spin-polarised, light settings): from 14 s (12 atoms, 168 k-points) to 28 s (24 atoms, 80 k-points) on 16 vCPUs (AMD EPYC), summing to 69 s.", "r²SCAN relaxation (12 atoms, 168 k-points, 7 steps): 19 s on 16 vCPUs (AMD EPYC).", "r²SCAN single point with band energies (12 atoms, 192 k-points, bands at 200 k-points): 14 s on 16 vCPUs (AMD EPYC).", "r²SCAN single point with density of states (12 atoms, 108 k-points, 864-point k-mesh for the density of states): 14 s on 16 vCPUs (AMD EPYC).", "r²SCAN+SOC single point with density of states (12 atoms, 108 k-points, 864-point k-mesh for the density of states): 58 s on 16 vCPUs (AMD EPYC).", "Together these used 64 vCPU-minutes."]}}